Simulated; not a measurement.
{"formula": "Na2Hg2OsO6", "space_group": "C2/m", "property": "spin–orbit splittings at the band edges", "method": {"name": "r²SCAN with spin–orbit coupling", "program": "dft", "known_error": "In our tests on 11 semiconductors with no atom heavier than tellurium, r²SCAN's split-off energies were typically 5% under the measured ones (in Carrier and Wei, arXiv:cond-mat/0403409), while its gaps are usually too narrow, and its spin splittings have had only one test against measurement (Sakano et al., arXiv:1205.3005)."}, "notes": ["The bands, and so the gap, were made self-consistent with spin–orbit coupling, with no atom moved.", "The crystal has an inversion, which with time reversal keeps every level twofold, so no band's spins are split.", "Coordinates of k are in the reciprocal axes of the conventional cell."], "structure": {"cell": {"a": 5.592, "b": 10.378, "c": 6.515, "beta": 111.37}, "sites": [["Na", "4g", 0, 0.3303, 0], ["Hg", "4h", 0, 0.1391, 0.5], ["Os", "2a", 0, 0, 0], ["O", "4i", 0.3328, 0, 0.1534], ["O", "8j", 0.0527, 0.147, 0.8187]], "relaxed_in": "r²SCAN", "starting_structure": "a calculated one from the Alexandria database"}, "values": {"r²SCAN_gap_without_the_coupling_eV": 0.98, "r²SCAN_gap_with_the_coupling_eV": 1.03, "valence_top_at": "near k = (0.29, 1, −0.52)", "conduction_bottom_at": "zone-boundary point k = (0, 1, 0.5)", "valence_spin_splitting_meV": 0, "valence_spin_splitting_coefficient_α_eV_Å": 0, "conduction_spin_splitting_meV": 0, "conduction_spin_splitting_coefficient_α_eV_Å": 0}, "ground_state": {"method": "r²SCAN", "program": "dft", "energy_above_hull_meV_per_atom": 36, "magnetic_order": "none"}, "notes_on_the_results": {"notes": ["Without the coupling, neither edge is a threefold level that lies clear of the other bands, so no split-off energy is given.", "The remaining notes are on the crystal's structure and ground state.", "At its size, the gap in r²SCAN is typically 20 to 40% too narrow, by our tests, and can be under half the real one."]}, "run_times": {"this_property": ["r²SCAN+SOC single point with band energies (11 atoms, 4×4×4 k-mesh, with a search for the band edges over many further k-points): 15 s on 16 vCPUs (Intel Xeon)."]}}